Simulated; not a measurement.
{"formula": "LaEuCuO4", "space_group": "I4mm", "property": "effective masses", "method": {"name": "r²SCAN without spin–orbit coupling or phonons, as the bare bands' conductivity masses, averaged over each edge's carriers at 300 K", "program": "The DFT code and BoltzTraP2 26.3.1", "known_error": "We have no test on magnets, whose masses depend strongly on the functional."}, "notes": ["A carrier's mass is the harmonic mean over directions.", "The distance to the next band is the least at one k-point, among the states within 0.1 eV of the edge.", "The masses are averaged over magnetic domains.", "Spin–orbit coupling on its heavy atoms can change the masses markedly.", "The moments are held in their order, which a real crystal may have lost at 300 K. Another order, even of nearly the same energy, can halve or double a heavy mass.", "Values are capped at 50 mₑ. A heavier mass is only rough, and the interpolation's noise can make it far too light.", "The remaining notes are on the crystal's structure and ground state.", "r²SCAN puts Eu's filled 4f levels too high, which narrows the gap of a compound of divalent Eu or closes it, and its volume can be 5% too small. It also binds trivalent Eu too weakly, by about 0.6 eV for each Eu atom beyond its usual error, in our test against measurement. r²SCAN binds monovalent Cu in oxides too weakly against divalent Cu and the metal, by about 0.1 eV for each Cu atom in our test against measurement. So it makes Cu₂O unstable against CuO and Cu, though the real one is stable.", "Beside the open 4f shell of trivalent Ce, Eu or Yb, the gap in r²SCAN usually opens at the 4f levels, and was 4 to 8 times too narrow in our tests on five oxides.", "r²SCAN can choose the wrong magnetic order, or give one to a crystal that really has none."], "caution": "Some of these results are doubtful; see the notes after them.", "values": {"electron_mass_mₑ": 0.84, "electron_masses_by_direction_mₑ": {"in the ab plane": 0.56, "along c": "over 50"}, "electron_density_of_states_mass_mₑ": 2.4, "effective_density_of_conduction_states_at_300_K_per_cm3": 9.6e+19, "distance_to_the_next_conduction_band_of_its_spin_eV": 0.37, "hole_mass_mₑ": 1.3, "hole_masses_by_direction_mₑ": {"in the ab plane": 0.88, "along c": "over 50"}, "hole_density_of_states_mass_mₑ": 3.0, "effective_density_of_valence_states_at_300_K_per_cm3": 1.3e+20, "distance_to_the_next_valence_band_of_its_spin_eV": 0.02}, "structure": {"cell": {"a": 3.937, "c": 12.288}, "sites": [["La", "2a", 0, 0, 0], ["Eu", "2a", 0, 0, 0.2967], ["Cu", "2a", 0, 0, 0.6573], ["O", "4b", 0, 0.5, 0.1559], ["O", "4b", 0, 0.5, 0.3956]], "relaxed_in": "r²SCAN", "starting_structure": "a calculated one, made by putting other elements into a structure from the Materials Project or the Crystallography Open Database and relaxing it with the learned potential PET-OMat"}, "ground_state": {"method": "r²SCAN", "program": "dft", "energy_above_hull_meV_per_atom": 5, "magnetic_order": "antiferromagnetic"}, "notes_on_the_results": {"notes": ["Electrons: 0.56 mₑ in the ab plane and 1000 along c, with a harmonic mean of 0.84. Their density-of-states mass, with all bands and valleys, is 2.44 mₑ. At the edge's own wavevector, the next band of its spin lies 0.48 eV higher. Among the states within 0.1 eV of the edge, that vertical distance falls to about 0.37 eV.", "Holes: 0.88 mₑ in the ab plane and over 87 along c, with a harmonic mean of 1.32. Their density-of-states mass, with all bands and valleys, is 3.00 mₑ. At the edge's own wavevector, the next band of its spin lies 0.22 eV lower. Among the states within 0.1 eV of the edge, that vertical distance falls to about 0.02 eV.", "The gap of these bands, 0.21 eV, is well under HSE06's, 2.37, but HSE06 can overstate the gaps of such compounds, so either may be the nearer.", "The real crystal may be a metal, without these band edges.", "The magnetic cell is twice as large as the crystal's primitive cell. That folds the bands, so the next band can be the same one, brought from another wavevector.", "The remaining notes are on the crystal's structure and ground state.", "Its Eu has a moment of about 6 μB, which marks it as trivalent, or nearly so. The real trivalent ion has no moment in its ground state, since its orbital moment, which is left out here, cancels its spin. r²SCAN also puts its one empty majority-spin 4f level at or just above the Fermi level, which closes any real gap or makes it far too narrow."]}, "run_times": {"this_property": ["r²SCAN single point with band energies, 6 runs (14 atoms, 512 k-points, spin-polarised): from 19 s (bands at 1 k-point) to 62 s (bands at 286 k-points) on 16 vCPUs (AMD EPYC), summing to 4.4 min.", "BoltzTraP2, band interpolation and Boltzmann transport (14 atoms, 12 bands, 553 irreducible k-points): 8 s on 4 vCPUs (Intel Xeon).", "Together these used 70 vCPU-minutes."]}}